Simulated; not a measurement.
{"formula": "WPt12Cu3", "space_group": "P4/mmm", "property": "relaxed structure and formation energy", "method": {"name": "r²SCAN", "program": "our DFT code", "known_error": "On alloys and other crystals with few anions or none in our tests, it missed measured formation enthalpies by 0.05 eV per atom and volumes by 1.5% on average. Its competing phases and elements may have used any of our builds. Put on one zero, their energies agreed within 0.13 meV per atom in nine of ten, but about one magnetic run in fifty ended in another state."}, "notes": ["A learned potential took the relaxation's first steps, and DFT finished it. No distortion of lower symmetry was looked for, except any that an order of spins or orbitals brings, so the crystal may be unstable against one.", "The values with spin–orbit coupling rest on a further run, with no atom moved. All the others leave it out. In our tests on six compounds, our DFT code and VASP differed by 0.01 eV per atom on average in the coupling's effect on the formation energy.", "The hull is built from a list of measured and predicted phases of these elements, in the same method. Most of those were relaxed by a learned potential and then loosely by DFT, which in a few left the potential's cell as it was.", "In our tests the cohesive energies of 22 transition metals missed by 0.4 eV per atom on average, and a compound carries its elements' errors in proportion.", "The states at the Fermi level are averaged over about 0.1 eV.", "A label such as Pt1 counts that element's sites, in the structure's order.", "The formation energy is relative to bcc W, fcc Pt and fcc Cu.", "Our list of phases has no other structure of this formula, so none was compared."], "values": {"formation_energy_eV_per_atom": -0.178, "energy_above_hull_meV_per_atom": 29, "cohesive_energy_eV_per_atom": 5.67, "band_gap_eV": 0.0, "states_at_fermi_level_per_eV_per_atom": 0.77, "unenhanced_sommerfeld_coefficient_mJ_per_K2_per_mol_of_atoms": 1.82, "density_g_per_cm3": 19.25, "volume_Å3_per_atom": 14.64, "magnetic_order": "none", "formation_energy_with_spin_orbit_eV_per_atom": -0.162, "band_gap_with_spin_orbit_eV": 0.0, "states_at_fermi_level_with_spin_orbit_per_eV_per_atom": 0.76, "dimensions_of_bonding": 3, "is_polar": false, "nearest_neighbours_Å": {"Pt–Cu": 2.71, "Pt–Pt": 2.73, "W–Pt": 2.74}, "neighbours": {"W": "12 Pt (8 at 2.74 and 4 at 2.76 Å) [cuboctahedron]", "Pt1": "8 Pt at 2.74 Å and 4 W at 2.76 Å [cuboctahedron]", "Pt2 and Pt3": "8 Pt at 2.73 to 2.76 Å and 4 Cu at 2.76 Å [cuboctahedron]", "Pt4": "2 W at 2.74 Å, 8 Pt (2 at 2.74 and 6 at 2.76 Å) and 2 Cu at 2.79 Å [cuboctahedron]", "Pt5": "4 Cu (2 at 2.71 and 2 at 2.73 Å) and 8 Pt (4 at 2.73 and 4 at 2.76 Å) [cuboctahedron]", "Cu1 and Cu2": "12 Pt at 2.71 to 2.79 Å [cuboctahedron]"}, "shortest_distances_of_other_pairs_Å": {"Cu–Cu": 3.79, "W–W": 3.9, "W–Cu": 3.92}, "lowest_mixture_of_other_formulas": [{"formula": "Pt3Cu", "space_group": "Cmmm", "share_of_atoms": 0.5, "formation_energy_eV_per_atom": -0.141, "structure_is_from": "Alexandria"}, {"formula": "WPt6Cu", "space_group": "P4/mmm", "share_of_atoms": 0.5, "formation_energy_eV_per_atom": -0.273, "structure_is_by_analogy": true}], "energy_above_that_mixture_meV_per_atom": 29}, "structure": {"cell": {"a": 3.899, "c": 15.41}, "sites": [["W", "1a", 0, 0, 0], ["Pt", "1c", 0.5, 0.5, 0], ["Pt", "1d", 0.5, 0.5, 0.5], ["Pt", "2h", 0.5, 0.5, 0.2515], ["Pt", "4i", 0, 0.5, 0.1249], ["Pt", "4i", 0, 0.5, 0.376], ["Cu", "1b", 0, 0, 0.5], ["Cu", "2g", 0, 0, 0.2543]], "relaxed_in": "r²SCAN", "before_relaxation": {"source": "a calculated one from the Alexandria database", "space_group": "P4/mmm", "cell": {"a": 3.932, "c": 15.587}, "sites": [["W", "1a", 0, 0, 0], ["Pt", "1c", 0.5, 0.5, 0], ["Pt", "1d", 0.5, 0.5, 0.5], ["Pt", "2h", 0.5, 0.5, 0.2515], ["Pt", "4i", 0, 0.5, 0.1246], ["Pt", "4i", 0, 0.5, 0.3761], ["Cu", "1b", 0, 0, 0.5], ["Cu", "2g", 0, 0, 0.2542]]}}, "notes_on_the_results": {"notes": ["No lower state came from starting with parallel or opposed spins."]}, "run_times": {"relaxation_and_ground_state": ["The learned potential PET-MAD, first guess at the structure, which DFT may not use (16 atoms): 12 s on 4 vCPUs (AMD EPYC).", "Our DFT code, r²SCAN single point, 2 runs (16 atoms): 15 s (36 k-points, spin-polarised) and 17 s (243 k-points, light settings) on 4 vCPUs (Intel Xeon).", "Our DFT code, r²SCAN single point, 10 runs (16 atoms): from 9 s to 44 s (both of those: 243 k-points, spin-polarised, light settings) on 16 vCPUs, summing to 4.1 min.", "Our DFT code, r²SCAN relaxation (16 atoms, 196 k-points, 4 steps): 8 s on 16 vCPUs (AMD EPYC).", "Our DFT code, r²SCAN single point with band energies (16 atoms, 196 k-points, bands at 111 k-points): 22 s on 16 vCPUs (Intel Xeon).", "Our DFT code, r²SCAN single point with density of states (16 atoms, 98 k-points, 784-point k-mesh for the density of states): 12 s on 16 vCPUs (AMD EPYC).", "Our DFT code, r²SCAN+SOC single point with density of states (16 atoms, 98 k-points, 784-point k-mesh for the density of states): 47 s on 16 vCPUs (Intel Xeon).", "Together these used 93 vCPU-minutes."]}}